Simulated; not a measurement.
{"formula": "RbZr2(PO4)3", "space_group": "R-3c", "property": "point defect", "of": {"defect": "Sc on Zr's site"}, "method": {"name": "r²SCAN supercell at one k-point, searched from several starting structures in PBEsol, relaxed in VASP, given its energies by single points in our DFT code, corrected for its size, and set against HSE06's band edges", "program": "VASP 6.6.1 for the supercells' structures, with our DFT code for their energies, our DFT code for the band edges and the permittivity, and pydefect 0.10.1 for the correction", "known_error": "Twenty-four acceptors' levels were 0.26 eV from measured ones on average, and mostly too deep, and localised holes were up to 0.8 eV too deep; formation energies were 0.5 eV off for Schottky and Frenkel pairs, nearly all in halides, and a like calculation of neutral oxygen vacancies was 0.8 eV off. All those tests but the oxygen vacancies' had VASP's energies for the supercells, and not our DFT code's. The cells weren't relaxed again in our DFT code, which would usually change the energies only slightly. A capture's relaxation and emission peak are more sensitive to that."}, "notes": ["Charges from +1 to −1 were calculated, in a supercell of 108 atoms whose images lie 9.6 Å apart. There, at one mean-value k-point, away from Γ, VASP relaxed nine defect structures with PBEsol, and then, with r²SCAN, the best at each charge that the defect held. A relaxation stops, often at its first step in the second functional, once it is predicted to gain under 4 meV more in the first or 8 meV in the second, and that gain is counted. One that runs out of steps may have up to 50 meV left. The size correction (after Kumagai and Oba) uses a static permittivity of 9.5 to 9.7 by axis.", "Where Sc has a partly filled d or f shell, its levels are less sure, since r²SCAN misplaces such a shell.", "The remaining notes are on the crystal's structure and ground state.", "The gap in r²SCAN is typically 20 to 30% too narrow, by our tests."], "caution": "Some of these results are doubtful; see the notes after them.", "values": {"host_band_gap_eV": 6.33, "stable_charges": [0, -1], "further_charges_may_be_stable": true, "transition_levels": [{"charges": "0/-1", "above_valence_band_eV": 1.53, "below_conduction_band_eV": 4.79, "kind": "hole localised at the defect"}], "formation_energy_with_fermi_level_at_valence_band_top_eV": {"0": 1.48, "-1": 3.01}, "formation_energy_with_fermi_level_in_mid_gap_eV": -0.15, "growth_for_these_energies": {"favours_the_defect": "most", "chemical_potentials_from_elements_at_0_K_eV": {"Sc": -9.14, "Zr": -10.0}, "in_equilibrium_with": ["O₂ gas at 1000 K and 1 bar", "solid ScPO₄ from the Materials Project", "solid RbScP₂O₇ (structure by analogy)"]}, "unpaired_electrons": {"0": 1, "-1": 0}, "capture_of_a_carrier": {"charge_before": 0, "captures": "electron", "zero_phonon_line_eV": 4.79, "relaxation_energy_eV": 1.51, "mean_phonon_energy_meV": 83, "huang_rhys_factor": 18.2, "classical_barrier_to_nonradiative_capture_eV": 1.78, "emission_peak_if_radiative_eV": 3.28, "emission_width_at_300_K_eV": 0.87}}, "structure": {"cell": {"a": 8.707, "c": 24.529}, "sites": [["Rb", "6b", 0, 0, 0], ["Zr", "12c", 0, 0, 0.1511], ["P", "18e", 0.2848, 0, 0.25], ["O", "36f", 0.0262, 0.2017, 0.9004], ["O", "36f", 0.0548, 0.2143, 0.2009]], "relaxed_in": "r²SCAN", "starting_structure": "a calculated one from the Materials Cloud three-dimensional crystals database, as copied in the data set Massive Atomic Diversity"}, "ground_state": {"method": "r²SCAN", "program": "our DFT code", "energy_above_hull_meV_per_atom": 0, "magnetic_order": "none"}, "notes_on_the_results": {"notes": ["Aligned by the mean electrostatic potential, HSE06's valence-band top lies 0.81 eV below r²SCAN's, and its conduction-band bottom 0.38 eV above r²SCAN's, whose gap is 5.13 eV with the supercell's settings. Unless it is said below, a deep level stays put while those edges move, so its depth changes by that edge's shift.", "The formation energies and levels are from single points in our DFT code with r²SCAN, at the same k-point, on the structures that VASP relaxed: the perfect cell's and the defect's at charges of +1, 0 and −1, and also as the trapped hole distorts it. The elements' energies are our DFT code's too, as the chemical potentials are. The structures, the spins, the orbitals that decide which states count and the relaxation that follows a capture are VASP's. So are r²SCAN's own gap and band edges above, and the energy by which the perfect crystal traps a carrier, which therefore compares only roughly with the energies here.", "At the level (0/−1) the hole is localised on a single O (one with 1 P, 1 Rb and 1 Sc neighbours). Its energy is taken from the orbital that it empties, in the distorted cell with that orbital filled, since r²SCAN would spread it out, and moves with the valence-band top from r²SCAN to HSE06. It isn't known whether the defect can turn positive, since no starting structure put a second hole into the first one's distortion.", "At a charge of −1, it has 6 O at 2.09 Å, where Zr had 6 O at 2.08 Å. At a charge of 0 the defect has the localised hole. 72% of its orbital is on one O, with 14% on another O nearby. The first O's bond to P, of 1.51 Å, lengthens by 0.08 Å, its bond to Sc, of 2.10 Å, lengthens by 0.26 Å, and its bond to Rb, of 2.88 Å, lengthens by 0.08 Å.", "At a charge of 0 the defect can capture an electron from the conduction-band bottom, which frees 4.79 eV. The atoms then move, by 3.8 amu^½ Å in mass-weighted distance, and give 1.51 eV to phonons, so the emission peaks at 3.28 eV. Of that relaxation, 0.38 eV is the correction for the cell's size, mostly for the ions' polarisation beyond it. The motion and its forces are only those within the cell. By the forces that set off that motion, the phonons' mean energy is 83 meV, and so the Huang–Rhys factor is 18. That makes the band 0.84 eV wide at half its height in the cold, and 0.87 eV at 300 K. The two states' parabolas cross 1.8 eV up, which is the classical barrier to capture without light. Any error in HSE06's gap passes into these energies. Stiff modes rule the phonons' mean energy, so the Huang–Rhys factor is a lower bound. The electron is taken from its band's edge, though by this method it first traps itself in this crystal, by 0.84 eV, which would lower the zero-phonon line by as much. In our tests in GaN, this method's emission peaks were 0.15 to 0.9 eV too low.", "By this method a hole also traps itself in the perfect crystal, by 0.80 eV, so no more than the rest of its depth binds it to the defect.", "O₂ is taken as no richer than at 1000 K and 1 bar, and all else is at 0 K. With the Fermi level less than 3.31 eV below the conduction-band bottom its energy is below zero, so it would form until it had pushed the Fermi level back.", "Only the nearest neighbours are listed, so longer bonds may be left out. HSE06 often makes so wide a gap too narrow, by a few tenths of an eV or, in the widest, by over 2 eV, so levels may lie further from one edge or both than is given, and one just inside the true gap may be missed. The edges' error also passes into the formation energies of charged states, and of those with a shallow or localised carrier."]}, "run_times": {"this_property": ["Our DFT code, r²SCAN single point (36 atoms, 25 k-points): 17 s on 4 vCPUs (Intel Xeon).", "Our DFT code, HSE06 single point with band energies (36 atoms, 16 k-points, bands at 2 k-points): 89 s on 16 vCPUs (AMD EPYC).", "Our DFT code, r²SCAN single point with band energies (36 atoms, 50 k-points, bands at 4 k-points): 13 s on 16 vCPUs (Intel Xeon).", "Our DFT code, r²SCAN DFPT Γ-point phonons, permittivity and Born charges with their ground state (36 atoms, 25 k-points, further k-points of its own for the field's response): 81 s on 16 vCPUs (AMD EPYC).", "pydefect, finite-size charge corrections, 18 runs: 2 to 7 s each on 4 vCPUs, summing to 57 s.", "Our DFT code, r²SCAN single point, 5 runs (108 atoms, 1 k-point): from 52 s (charged cell) to 4.2 min (spin-polarised, charged cell) on 4 vCPUs (Intel Xeon), summing to 11 min.", "Our DFT code, r²SCAN single point with band energies (36 atoms, 50 k-points, bands at 13 k-points): 34 s on 4 vCPUs (Intel Xeon).", "Its runs, timed or not, include those on the perfect crystal, and any on an element, but not those behind its hull of competing phases."]}}